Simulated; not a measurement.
{"formula": "BaMg4AuZn2", "space_group": "R-3m", "property": "plasma frequency and Fermi velocity", "method": {"name": "r²SCAN", "program": "The DFT code and BoltzTraP2 26.3.1", "known_error": "In our tests on 28 metals, its plasma frequencies missed the measured ones by 13% in the median and were mostly too high, most of all in the magnets Fe and FeSn, at 1.7 and 2.6 times the measured."}, "notes": ["BoltzTraP2 interpolated the bands from 306 irreducible k-points. The sums over the Fermi surface are at 300 K, without spin–orbit coupling. The plasma frequency is Drude's, unscreened. All electrons are taken to have one mean free path λ, which isn't calculated. Correlations that make electrons heavier are left out."], "structure": {"cell": {"a": 4.67, "c": 30.712}, "sites": [["Ba", "3a", 0, 0, 0], ["Mg", "6c", 0, 0, 0.1385], ["Mg", "6c", 0, 0, 0.4146], ["Au", "3b", 0, 0, 0.5], ["Zn", "6c", 0, 0, 0.245]], "relaxed_in": "r²SCAN", "starting_structure": "a calculated one from the Alexandria database"}, "values": {"plasma_frequency_eV": 4.7, "rms_fermi_velocity_1e5_m_per_s": 6.9, "resistivity_times_mean_free_path_1e-16_ohm_m2": 16.9, "lowest_plasma_frequency_eV": 2.61, "highest_plasma_frequency_eV": 5.46, "resistivity_times_mean_free_path_along_best_axis_1e-16_ohm_m2": 12.9, "resistivity_times_mean_free_path_along_worst_axis_1e-16_ohm_m2": 44.0}, "ground_state": {"method": "r²SCAN", "program": "dft", "energy_above_hull_meV_per_atom": 107, "magnetic_order": "none"}, "notes_on_the_results": {"notes": ["The plasma frequency is 5.46 eV in the ab plane and 2.61 along c, with a root mean square of 4.70. On their own k-mesh, these sums have 0.43 states per eV and atom at the Fermi level.", "The resistivity times λ is 12.9 × 10⁻¹⁶ Ω m² in the ab plane and 44.0 along c, with a harmonic mean of 16.9."]}, "run_times": {"this_property": ["r²SCAN single point with band energies (8 atoms, 338 k-points, bands at 50 k-points): 28 s on 4 vCPUs (Intel Xeon).", "r²SCAN single point with band energies, 4 runs (8 atoms, 338 k-points): from 7 s (bands at 132 k-points) to 25 s (bands at 320 k-points) on 16 vCPUs, summing to 69 s.", "BoltzTraP2, band interpolation and Boltzmann transport, 3 runs (8 atoms, 6 bands): from 6 s (50 irreducible k-points) to 9 s (306 irreducible k-points) on 4 vCPUs (AMD EPYC), summing to 24 s.", "Together these used 22 vCPU-minutes."]}}